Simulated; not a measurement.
{"formula": "K2CePuO6", "space_group": "Fm-3m", "property": "refractive index and optical absorption", "method": {"name": "r²SCAN by independent particles, moved to HSE06's gap, without excitons, local fields, phonons or spin–orbit coupling", "program": "dft", "known_error": "We have no test on magnets, and in our tests on 54 other crystals with direct gaps over 1.2 eV, it missed the refractive index measured below the gap by 3% on average."}, "notes": ["Spin–orbit coupling, which is left out, splits a partly filled f shell, and may change the gap and this spectrum markedly.", "The onsets share the error of HSE06's gap. We have no test on such magnets, and in our tests on four magnetic dioxides of actinides HSE06 missed the measured gap by 0.3 eV on average.", "The remaining notes are on the crystal's structure and ground state.", "A partly filled 5f shell has several states in r²SCAN, and a calculation can end in one that is up to 0.1 eV per atom above the lowest, with another gap and another ranking of the magnetic orders.", "r²SCAN puts the filled 5f levels of plutonium too high and the empty ones too low, so the real gap may be much wider than r²SCAN's, as it was by 1.5 to 2 eV in our tests of three dioxides.", "With spin–orbit coupling a gap in r²SCAN is usually too narrow, so it needn't be nearer the real one than the gap without.", "r²SCAN can choose the wrong magnetic order, or give one to a crystal that really has none."], "caution": "Some of these results are doubtful; see the notes after them.", "values": {"refractive_index_at_long_wavelengths": 2.14, "electronic_permittivity": 4.6, "refractive_index_at_589_nm": 2.25, "abbe_number": null, "onset_of_direct_absorption_at_1_per_μm_eV": 2.74, "onset_above_band_gap_eV": 0.14, "onset_of_direct_absorption_at_10_per_μm_eV": 3.44, "direct_absorption_at_589_nm_per_μm": 0, "efficiency_of_an_ideal_solar_cell_0.5_μm_thick_by_direct_absorption_percent": 6.6}, "structure": {"cell": {"a": 8.589}, "sites": [["K", "8c", 0.25, 0.25, 0.25], ["Ce", "4a", 0, 0, 0], ["Pu", "4b", 0.5, 0.5, 0.5], ["O", "24e", 0.2601, 0, 0]], "relaxed_in": "r²SCAN", "starting_structure": "a calculated one from the Alexandria database"}, "ground_state": {"method": "r²SCAN", "program": "dft", "energy_above_hull_meV_per_atom": 54, "magnetic_order": "antiferromagnetic"}, "notes_on_the_results": {"notes": ["Every transition is moved up by 1.89 eV, which makes the least direct gap 2.62 eV, as in HSE06. That is also its band gap, to within 0.02 eV. The spectrum's run in the DFT code moved the transitions up by 1.70 eV, and our own script moved them from there to HSE06's direct gap, keeping their dipoles and finding the change in ε₁ by the Kramers–Kronig relation.", "The transition across r²SCAN's least direct gap is forbidden or nearly so: its Kane energy 2|p|²/m is under 0.01 eV. No transition at that point up to 3.0 eV higher has a mean Kane energy of 1 eV.", "Some polarisation reaches 1 per μm at 2.69 eV, and at 3.32 eV all of them do, a spread of 0.63 eV. In between, the strongest absorption falls back to 0.19 per μm, at 3.04 eV.", "Up to 10 eV, the mean ε₂, smoothed by 0.1 eV, has peaks of 0.27 at 2.9 eV, 1.3 at 3.5 eV, 4.1 at 4.5 eV and 6.5 at 5.9 eV.", "The mean index rises by 0.1014 from 656 to 486 nm, for an Abbe number of 12.3, which doesn't count, since the crystal absorbs at or near those wavelengths.", "The mean indices, the absorption, its onsets and the efficiency are from n and k averaged over the three principal polarisations, whose permittivities are the eigenvalues of the complex tensor. The electronic permittivity is the mean of those eigenvalues in the static limit, and so needn't be the mean index squared.", "Sunlight (AM1.5G) offers 5.0 mA/cm² above the band gap of 2.60 eV, of which a film 500 nm thick on a mirror, with no reflection at its front, absorbs 3.1. With only the radiative loss of a perfect absorber with that gap, a film's efficiency would be 6.6%. That is as uncertain as the absorption near the edge.", "The shift exceeds the gap that it corrects, so the strength of the absorption near the edge is uncertain. Where that absorption is strong, the index is uncertain too, even at long wavelengths. In a magnet one shift for all transitions is crude, and those within an ion's own shell, which colour many such crystals, are missing. Its magnetic order, with its orbitals, has less symmetry than the given structure, and so adds to any difference between polarisations. Domains, or warmth, would average that part out. With Pu, spin–orbit coupling could lower the edge by anything from almost nothing to about 1.2 eV, and no value from this spectrum is corrected for that. If p, d or f levels of Pu form a band edge, spin–orbit coupling mixes them, which can brighten a weak or forbidden transition, though not one that parity forbids, and can shrink the spread between polarisations. r²SCAN misplaces the f levels of Ce and Pu, so the transitions from or to them are unreliable.", "The order of its spins splits polarisations that the given structure makes alike, so the spread of the onsets is unsure, and the birefringence may owe something to that order.", "The HSE06 gap to which the spectrum is moved is itself unsure. Another state of the electrons lies only 0.5 meV per atom above the one that is taken, and has a gap of about 2.4 eV, so the shift hangs on a very small difference in energy.", "The remaining notes are on the crystal's structure and ground state.", "The ground state's moments on plutonium are the spins alone, without the orbital moments that spin–orbit coupling brings. The real moments on plutonium, and their order, may be quite different, or they may vanish.", "In its magnetic order, a distortion strains the crystal by up to 0.4%, which is averaged out in the structure that is given."]}, "run_times": {"this_property": ["HSE06 single point with band energies, 3 runs (20 atoms, 25 k-points, spin-polarised): from 2.4 min (bands at 4 k-points) to 6.3 min (bands at 3 k-points) on 16 vCPUs, summing to 14 min.", "PBEsol+U single point, 2 runs (20 atoms, 16 k-points, spin-polarised): 28 to 36 s each on 4 vCPUs (Intel Xeon).", "PBEsol+U search for the lowest filling of the orbitals (20 atoms, 16 k-points, spin-polarised, light settings): 5.3 min on 4 vCPUs (Intel Xeon).", "r²SCAN single point with independent-particle optics, 2 runs (20 atoms, 108 k-points, spin-polarised): 37 s (1 k-point for the optics, 75 empty bands) and 18 min (114 empty bands, k·p interpolation between the k-points) on 16 vCPUs (Intel Xeon).", "Together these used 9.0 vCPU-hours.", "Of these, the runs added for an absorption spectrum (methods run: r²SCAN) used 4.9 vCPU-hours.", "A calculation may also rest on runs that weren't added for it."]}}